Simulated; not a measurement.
{"series": "Single impacts of Ar at 50 eV on Si(100), along the normal, aimed at a point 0.1 Å from the middle of the widest gap between the top atoms", "what_changes": "the surface's ending or coverage, and with it the atoms at the aim", "about": "These values are gathered from the members' own records, and the series may have further members that aren't given here. A pair of members is compared in the methods that have both. The methods disagree on it if two put it in opposite orders, each by more than any stated margin, and it's otherwise too close to tell if one is within that margin. Signs are counted likewise. A percentage is null where the mean size is within the margin. Agreement between methods doesn't show that they're right.", "quantities": [{"quantity": "the share of its energy that the projectile takes away, in %", "methods_and_checks": ["Each value is from one trajectory of a neutral atom into a slab at rest, by Born–Oppenheimer dynamics in VASP in the functional that is named. It hasn't been checked against measurements. The periodic cells are small, which can change what leaves and the damage. Such cells were tested against much larger ones with Ar, on a learned potential. Where either cell lost an atom off its top, both lost as many in about 70%. The counts of broken bonds differed by 28% of their mean. Bonds are judged by distance."], "members": [{"member": "Si(100)-(2×1), with one Br on each dimer atom", "note": "In r²SCAN: The Ar hasn't left by the end, when it's 3.3 Å beneath the host's top, with 0.0 eV of kinetic energy. Knocked out through the back: Si. The impact reaches the slab's back, so the slab wasn't relaxed. Its own record lists a doubt.", "r²SCAN": 0.0}, {"member": "Si(100)-(2×1), with one Cl on each dimer atom", "note": "In r²SCAN: The Ar hasn't left by the end, when it's 3.2 Å beneath the host's top, with 0.1 eV of kinetic energy. Knocked out through the back: Si. The impact reaches the slab's back, so the slab wasn't relaxed. Its own record lists a doubt.", "r²SCAN": 0.0}, {"member": "Si(100)-(2×1), with one F on each dimer atom", "note": "In r²SCAN: The Ar hasn't left by the end, when it's 3.1 Å beneath the host's top, with 0.0 eV of kinetic energy. Knocked out through the back: Si. The impact reaches the slab's back, so the slab wasn't relaxed. Its own record lists a doubt.", "r²SCAN": 0.0}, {"member": "Si(100)-(2×1), with one H on each dimer atom", "note": "In r²SCAN: The Ar hasn't left by the end, when it's 3.2 Å beneath the host's top, with 0.0 eV of kinetic energy. Knocked out through the back: Si. The impact reaches the slab's back, so the slab wasn't relaxed. Its own record lists a doubt.", "r²SCAN": 0.0}, {"member": "bare Si(100), with buckled dimers (p(2×2))", "note": "In r²SCAN: The Ar is reflected, and keeps 1.21 eV (2.4% of its energy). Knocked out through the back: Si. The impact reaches the slab's back, so the slab wasn't relaxed. Its own record lists a doubt.", "r²SCAN": 2.4}, {"member": "bare Si(100), with buckled dimers (p(2×2)), after adding 10.2 Cl per nm²", "note": "In r²SCAN: The Ar is reflected, and keeps 0.27 eV (0.5% of its energy). Nothing else leaves within 530 fs. Once relaxed, atoms of the slab that have moved by over 1 Å: 3 Si and 1 Cl (the deepest began 8.3 Å beneath the host's top). The furthest move is 8.22 Å. Bonds between its remaining atoms that are broken: 7 Si–Si and 1 Si–Cl. New ones: 10 Si–Si and 1 Si–Cl (2.12 to 2.57 Å). Its own record lists a doubt.", "r²SCAN": 0.5}, {"member": "bare Si(100), with buckled dimers (p(2×2)), after adding 13.5 F per nm²", "note": "In r²SCAN: The Ar hasn't left by the end, when it's 4.3 Å beneath the host's top, with 0.0 eV of kinetic energy. Knocked off the top: SiF₂. The impact reaches the slab's back, so the slab wasn't relaxed. Its own record lists a doubt.", "r²SCAN": 0.0}]}, {"quantity": "the projectile's greatest depth beneath the top layer of Si atoms, in Å", "methods_and_checks": ["Each value is from one trajectory of a neutral atom into a slab at rest, by Born–Oppenheimer dynamics in VASP in the functional that is named. It hasn't been checked against measurements. That layer's height is the one above which the slab at rest has about one such atom per 30 Å²."], "members": [{"member": "Si(100)-(2×1), with one Br on each dimer atom", "note": "Its highest Si, which is bonded to 3 Si and 1 Br, lies 0.0 Å above that layer, and its highest atom of any kind 2.1 Å. Its own record lists a doubt.", "r²SCAN": 3.98}, {"member": "Si(100)-(2×1), with one Cl on each dimer atom", "note": "Its highest Si, which is bonded to 3 Si and 1 Cl, lies 0.0 Å above that layer, and its highest atom of any kind 1.9 Å. Its own record lists a doubt.", "r²SCAN": 3.83}, {"member": "Si(100)-(2×1), with one F on each dimer atom", "note": "Its highest Si, which is bonded to 3 Si and 1 F, lies 0.0 Å above that layer, and its highest atom of any kind 1.5 Å. Its own record lists a doubt.", "r²SCAN": 3.51}, {"member": "Si(100)-(2×1), with one H on each dimer atom", "note": "Its highest Si, which is bonded to 3 Si and 1 H, lies 0.0 Å above that layer, and its highest atom of any kind 1.4 Å. Its own record lists a doubt.", "r²SCAN": 3.72}, {"member": "bare Si(100), with buckled dimers (p(2×2))", "note": "Its highest Si, which is bonded to 3 Si, lies 0.0 Å above that layer, and its highest atom of any kind 0.0 Å. Its own record lists a doubt.", "r²SCAN": 3.8}, {"member": "bare Si(100), with buckled dimers (p(2×2)), after adding 10.2 Cl per nm²", "note": "Its highest Si, which is bonded to 1 Si and 3 Cl, lies 2.8 Å above that layer, and its highest atom of any kind 3.8 Å. Its own record lists a doubt.", "r²SCAN": -2.34}, {"member": "bare Si(100), with buckled dimers (p(2×2)), after adding 13.5 F per nm²", "note": "Its highest Si, which is bonded to 2 Si and 2 F, lies 0.2 Å above that layer, and its highest atom of any kind 1.2 Å. Its own record lists a doubt.", "r²SCAN": 4.42}]}, {"quantity": "the greatest kinetic energy of any of the slab's atoms, in eV", "methods_and_checks": ["Each value is from one trajectory of a neutral atom into a slab at rest, by Born–Oppenheimer dynamics in VASP in the functional that is named. It hasn't been checked against measurements."], "members": [{"member": "Si(100)-(2×1), with one Br on each dimer atom", "note": "Its own record lists a doubt.", "r²SCAN": 36.71}, {"member": "Si(100)-(2×1), with one Cl on each dimer atom", "note": "Its own record lists a doubt.", "r²SCAN": 36.63}, {"member": "Si(100)-(2×1), with one F on each dimer atom", "note": "Its own record lists a doubt.", "r²SCAN": 36.1}, {"member": "Si(100)-(2×1), with one H on each dimer atom", "note": "Its own record lists a doubt.", "r²SCAN": 36.43}, {"member": "bare Si(100), with buckled dimers (p(2×2))", "note": "Its own record lists a doubt.", "r²SCAN": 36.97}, {"member": "bare Si(100), with buckled dimers (p(2×2)), after adding 10.2 Cl per nm²", "note": "Its own record lists a doubt.", "r²SCAN": 33.74}, {"member": "bare Si(100), with buckled dimers (p(2×2)), after adding 13.5 F per nm²", "note": "Its own record lists a doubt.", "r²SCAN": 28.55}]}, {"quantity": "the potential energy at the step with the greatest force on the projectile, in eV", "methods_and_checks": ["Single points in VASP on structures from one r²SCAN trajectory for each member, counted from the slab at rest and the projectile far away. All the methods share those structures, and what an impact leaves is partly chance, so their agreement doesn't make a jump between members a trend. No such energy has been checked against a measurement."], "members": [{"member": "Si(100)-(2×1), with one Br on each dimer atom", "note": "Its own record lists a doubt.", "r²SCAN": 24.66, "r²SCAN+rVV10": 24.48, "PBEsol": 23.64, "RPBE": 25.25}, {"member": "Si(100)-(2×1), with one Cl on each dimer atom", "note": "Its own record lists a doubt.", "r²SCAN": 24.64, "r²SCAN+rVV10": 24.45, "PBEsol": 23.61, "RPBE": 25.22}, {"member": "Si(100)-(2×1), with one F on each dimer atom", "note": "Its own record lists a doubt.", "r²SCAN": 24.22, "r²SCAN+rVV10": 24.05, "PBEsol": 23.18, "RPBE": 24.72}, {"member": "Si(100)-(2×1), with one H on each dimer atom", "note": "Its own record lists a doubt.", "r²SCAN": 24.33, "r²SCAN+rVV10": 24.15, "PBEsol": 23.3, "RPBE": 24.89}, {"member": "bare Si(100), with buckled dimers (p(2×2))", "note": "Its own record lists a doubt.", "r²SCAN": 24.2, "r²SCAN+rVV10": 24.02, "PBEsol": 23.04, "RPBE": 24.68}, {"member": "bare Si(100), with buckled dimers (p(2×2)), after adding 10.2 Cl per nm²", "note": "Its own record lists a doubt.", "r²SCAN": 25.44, "r²SCAN+rVV10": 25.3, "PBEsol": 24.32, "RPBE": 25.46}, {"member": "bare Si(100), with buckled dimers (p(2×2)), after adding 13.5 F per nm²", "note": "Its own record lists a doubt.", "r²SCAN": 24.05, "r²SCAN+rVV10": 23.85, "PBEsol": 22.81, "RPBE": 24.43}], "agreement": {"margin": 0.2, "all methods": {"on_each_member's_sign": {"agree": 7, "disagree": 0}, "on_each_pair's_order": {"agree": 15, "disagree": 0, "too_close_to_tell": 6}}, "r²SCAN+rVV10 against r²SCAN": {"on_each_member's_sign": {"agree": 7, "disagree": 0}, "on_each_pair's_order": {"agree": 15, "disagree": 0, "too_close_to_tell": 6}, "mean_difference": -0.177, "mean_absolute_difference_as_percent_of_the_mean_size": 0.7, "mean_absolute_difference_in_changes_between_members_as_percent_of_their_mean_size": 4.0}, "PBEsol against r²SCAN": {"on_each_member's_sign": {"agree": 7, "disagree": 0}, "on_each_pair's_order": {"agree": 15, "disagree": 0, "too_close_to_tell": 6}, "mean_difference": -1.09, "mean_absolute_difference_as_percent_of_the_mean_size": 4.5, "mean_absolute_difference_in_changes_between_members_as_percent_of_their_mean_size": 18.3}, "RPBE against r²SCAN": {"on_each_member's_sign": {"agree": 7, "disagree": 0}, "on_each_pair's_order": {"agree": 15, "disagree": 0, "too_close_to_tell": 6}, "mean_difference": 0.444, "mean_absolute_difference_as_percent_of_the_mean_size": 1.8, "mean_absolute_difference_in_changes_between_members_as_percent_of_their_mean_size": 39.7}}}]}